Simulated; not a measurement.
{"formula": "LaNi4Pt", "space_group": "Cmmm", "property": "Bader charges", "method": {"name": "r²SCAN, with Bader's analysis of the density", "program": "our DFT code", "known_error": "In our tests on over 100 crystals, our DFT code's and VASP's mean charges of an element differed by 0.01 e in the median, and by about 0.3 e at most, in perchlorates, where our DFT code's match a calculation with all the electrons."}, "notes": ["A Bader charge is not an oxidation state: in a salt it's usually smaller, and in an alloy it also counts how the atoms share the space.", "Our own script averages the atoms' charges, and gives any maximum of the density on a bond between two like atoms of a non-metal or metalloid to those atoms.", "Electrons between the atoms, as in an electride, count as an atom's unless the density has a maximum there.", "The values leave out spin–orbit coupling.", "The remaining notes are on the crystal's structure and ground state.", "r²SCAN can give a metal moments that are too large, or that the real one lacks, and can choose the wrong order."], "values": {"mean_charges_e": {"La": 1.56, "Ni": -0.14, "Pt": -0.98}, "mean_basin_volumes_Å3": {"La": 19.1, "Ni": 12.4, "Pt": 20.5}}, "structure": {"cell": {"a": 4.904, "b": 9.097, "c": 4.004}, "sites": [["La", "2a", 0, 0, 0], ["Ni", "4f", 0.25, 0.25, 0.5], ["Ni", "4i", 0, 0.3163, 0], ["Pt", "2c", 0.5, 0, 0.5]], "relaxed_in": "r²SCAN", "starting_structure": "a calculated one from the Materials Project"}, "ground_state": {"method": "r²SCAN", "program": "our DFT code", "energy_above_hull_meV_per_atom": 0, "magnetic_order": "ferromagnetic"}, "run_times": {"this_property": ["Our DFT code, r²SCAN single point with Bader charges (6 atoms, 960 k-points, spin-polarised): 92 s on 4 vCPUs (AMD EPYC)."]}}